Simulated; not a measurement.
{"formula": "Cs2NbIBr5", "space_group": "I4mm", "property": "a calculation that gave no result", "of": {"calculation": "a calculation of field gradients", "settings": {"element": "Br", "spin_orbit": false}}, "method": {"name": "a calculation of field gradients, for the crystal as relaxed in r²SCAN+rVV10", "program": "dft"}, "notes": ["The remaining notes are on the crystal's structure and ground state.", "Without a U, the gap in r²SCAN+rVV10 of a compound with moments on an open d shell can be several times too narrow.", "r²SCAN+rVV10 can choose the wrong magnetic order, or give one to a crystal that really has none."], "caution": "The crystal's structure or ground state is in some doubt; see the notes after the results.", "structure": {"cell": {"a": 7.657, "c": 10.942}, "sites": [["Cs", "4b", 0, 0.5, 0], ["Nb", "2a", 0, 0, 0.2487], ["I", "2a", 0, 0, 0.5062], ["Br", "2a", 0, 0, 0.0107], ["Br", "8c", 0.2379, 0.2379, 0.2509]], "relaxed_in": "r²SCAN+rVV10", "starting_structure": "a calculated one from the Alexandria database"}, "ground_state": {"method": "r²SCAN+rVV10", "program": "dft", "energy_above_hull_meV_per_atom": 5, "magnetic_order": "ferromagnetic", "kind_of_order_is_decided_in_this_method": false}, "notes_on_the_results": {"notes": ["The electrons settled in another state when they were calculated again.", "The remaining notes are on the crystal's structure and ground state.", "The magnetic order is undecided, since the lowest states are too close to rank with confidence.", "A distortion to a lower symmetry strains the crystal by up to 0.2% and shifts atoms by up to 0.01 Å, which is averaged out in the structure that is given."]}, "run_times": {"this_calculation": ["r²SCAN+rVV10 single point with electric field gradients, 2 runs (9 atoms, 5×5×5 k-mesh, spin-polarised): 35 to 45 s each on 16 vCPUs (Intel Xeon)."]}}